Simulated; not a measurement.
{"formula": "KBiHgBr6", "space_group": "P312", "property": "spin–orbit splittings at the band edges", "method": {"name": "r²SCAN with spin–orbit coupling", "program": "dft", "known_error": "In our tests on 11 semiconductors with no atom heavier than tellurium, r²SCAN's split-off energies were typically 5% under the measured ones (in Carrier and Wei, arXiv:cond-mat/0403409), while its gaps are usually too narrow, and its spin splittings have had only one test against measurement (Sakano et al., arXiv:1205.3005)."}, "notes": ["The bands, and so the gap, were made self-consistent with spin–orbit coupling, with no atom moved.", "Coordinates of k are in the reciprocal axes of the conventional cell.", "The remaining notes are on the crystal's structure and ground state.", "With spin–orbit coupling a gap in r²SCAN+rVV10 is usually too narrow, so it needn't be nearer the real one than the gap without."], "caution": "The crystal's structure or ground state is in some doubt; see the notes after the results.", "values": {"r²SCAN_gap_without_the_coupling_eV": 2.75, "r²SCAN_gap_with_the_coupling_eV": 2.61, "valence_top_at": "near k = (0.08, 0.04, 0.5)", "conduction_bottom_at": "near k = (0.33, 0.33, 0.21)", "valence_spin_splitting_meV": 45, "valence_spin_splitting_coefficient_α_eV_Å": 0.21, "conduction_spin_splitting_meV": 320}, "structure": {"cell": {"a": 7.299, "c": 6.891}, "sites": [["K", "1a", 0, 0, 0], ["Bi", "1d", "1/3", "2/3", 0.5], ["Hg", "1f", "2/3", "1/3", 0.5], ["Br", "6l", 0.3712, 0.0056, 0.7395]], "relaxed_in": "r²SCAN+rVV10", "starting_structure": "a calculated one from the Alexandria database"}, "ground_state": {"method": "r²SCAN+rVV10", "program": "dft", "energy_above_hull_meV_per_atom": 36, "magnetic_order": "none"}, "notes_on_the_results": {"notes": ["Without the coupling, the valence edge at A has three levels within 96 meV. With it, the second pair of levels there lies 109 meV lower than the first, and the third 220 meV lower. The closest fit to one threefold level has a split-off energy of 148 meV. That doesn't count as a value, since the fit misses one of the levels by 18 meV.", "Without the coupling, the conduction edge isn't a threefold level that lies clear of the other bands, so it gets no split-off energy.", "Spins at the valence edge: the band's two branches lie 45 meV apart. The edge lies 0.110 Å⁻¹ from A, where time reversal makes them meet, and 12 meV higher than the band there. Near A they part by 2αk, with a linear coefficient α of 0.21 eV Å across [0 0 1] and 0.08 along it. The spins point towards the point or away from it, in a radial pattern. Their component along any one axis makes up at most 48% of their squared length, with each direction of k weighted by its splitting squared. Rashba's pattern makes up 0% of the spins' squared length, with the same weights.", "Spins at the conduction edge: the band's two branches lie 321 meV apart, with their spins along [0 0 1]. The edge is a valley away from the k-points at which time reversal makes them meet, so it has no linear coefficient.", "The remaining notes are on the crystal's structure and ground state.", "Spin–orbit coupling narrows the gap in r²SCAN+rVV10 little, if at all. In our tests on such compounds of Pb, Bi or Po, that gap was typically 20 to 30% narrower than HSE06's, which may itself be too wide."]}, "run_times": {"this_property": ["r²SCAN single point, 2 runs (9 atoms): 21 s (4×4×4 k-mesh) and 28 s (150 k-points) on 4 vCPUs (Intel Xeon).", "r²SCAN single point with band energies, 3 runs (9 atoms, 4×4×4 k-mesh): from 21 s (bands at 7 k-points) to 38 s (bands at 33 k-points) on 4 vCPUs (Intel Xeon), summing to 88 s.", "r²SCAN+SOC single point with band energies (9 atoms, 4×4×4 k-mesh, with a search for the band edges over many further k-points): 28 s on 16 vCPUs (Intel Xeon).", "Together these used 17 vCPU-minutes."]}}